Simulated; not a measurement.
{"formula": "Y4CrOS6", "space_group": "Pmn2_1", "property": "piezoelectric response", "method": {"name": "r²SCAN, from the Berry phases and stresses of strained cells, the Born charges and the vibrations at Γ, at 0 K", "program": "dft", "known_error": "In our tests of r²SCAN on three crystals like wurtzite, d₃₃ was 2 to 20% from the measured one, and a soft crystal's coefficients, or those whose electrons' and atoms' parts largely cancel, can be much further off; none of those tests was on a magnet."}, "notes": ["The remaining notes are on the crystal's structure and ground state.", "r²SCAN can choose the wrong magnetic order, or give one to a crystal that really has none.", "r²SCAN puts the magnetic metals Cr, Fe and Co too low in energy beside many of their compounds, so this crystal's energy above the hull may be too high."], "caution": "Some of these results are doubtful; see the notes after them.", "values": {"largest_longitudinal_e_C_per_m2": null, "largest_longitudinal_d_pC_per_N": null, "largest_shear_d_pC_per_N": null, "size_of_hydrostatic_d_pC_per_N": null, "largest_longitudinal_g_mV_m_per_N": null, "largest_thickness_coupling_k2_percent": null, "largest_shear_thickness_coupling_k2_percent": null, "largest_clamped_film_e31f_C_per_m2": null, "largest_harvesting_figure_GPa": null, "e_C_per_m2": null, "d_pC_per_N": null}, "structure": {"cell": {"a": 9.067, "b": 15.716, "c": 6.538}, "sites": [["Y", "2a", 0, 0.0496, 0], ["Y", "2a", 0, 0.45, 0.4601], ["Y", "2a", 0, 0.5836, 0.9908], ["Y", "2a", 0, 0.8996, 0.5306], ["Y", "4b", 0.1999, 0.6506, 0.4628], ["Y", "4b", 0.2072, 0.8545, 0.9946], ["Cr", "2a", 0, 0.252, 0.8199], ["Cr", "2a", 0, 0.2531, 0.3192], ["O", "2a", 0, 0.5823, 0.3333], ["O", "2a", 0, 0.9162, 0.8688], ["S", "2a", 0, 0.1256, 0.6175], ["S", "2a", 0, 0.3772, 0.0533], ["S", "2a", 0, 0.7171, 0.7374], ["S", "2a", 0, 0.7779, 0.2473], ["S", "4b", 0.1858, 0.1873, 0.0983], ["S", "4b", 0.187, 0.3113, 0.5658], ["S", "4b", 0.1942, 0.9818, 0.2902], ["S", "4b", 0.2008, 0.5176, 0.7358]], "relaxed_in": "r²SCAN", "starting_structure": "a guess, made by putting other elements into another crystal's structure, and relaxing or resizing it with learned potentials"}, "ground_state": {"method": "r²SCAN", "program": "dft", "energy_above_hull_meV_per_atom": 60, "magnetic_order": "ferrimagnetic"}, "notes_on_the_results": {"notes": ["No reliable coefficients were found. A vibration at Γ is imaginary, at 56i cm⁻¹, so in r²SCAN the crystal would distort, unless zero-point motion or heat holds it. The response to a strain is given only at a minimum. That vibration's kinetic energy is 53% Y and 45% S. Moving the atoms along the vibration at 56i cm⁻¹ would lower the space group to P2_1.", "The remaining notes are on the crystal's structure and ground state.", "The crystal's relaxation began in space group P6_3mc with 24 atoms in the primitive cell, and didn't keep that symmetry.", "Its opposed Cr moments are equal, as in an antiferromagnet, and it counts as ferrimagnetic only because no symmetry relates their sites.", "Against the structure on which the magnetic orders were first compared, the lowest one's relaxation shifts atoms by up to 0.30 Å.", "Without a U, the gap in r²SCAN of a compound with moments on an open d shell can be several times too narrow."]}, "run_times": {"this_property": ["r²SCAN finite-difference Γ-point phonons with their ground state (48 atoms, 40 k-points, spin-polarised): 92 min on 16 vCPUs (AMD EPYC).", "r²SCAN single point with Berry-phase polarisation, 85 runs (48 atoms, 72 k-points, spin-polarised): 1.8 to 4.0 min each on 16 vCPUs, summing to 4.1 h.", "HSE06 single point (48 atoms, 12 k-points, spin-polarised): 3.5 min on 16 vCPUs (AMD EPYC).", "HSE06 DFPT permittivity and Born charges with their ground state (48 atoms, 12 k-points, further k-points of its own for the field's response, spin-polarised): 28 min on 32 vCPUs (AMD EPYC).", "Together these used 106 vCPU-hours."]}}